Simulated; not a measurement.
{"formula": "C18H22CuN4O8S2", "space_group": "P-1", "property": "band gap", "method": {"name": "HSE06, without phonons or spin–orbit coupling", "program": "dft", "known_error": "In our tests on nine magnetic oxides of copper, HSE06's gap was always wider than the measured one, by 1.4 eV on average."}, "notes": ["The least direct gap is taken within one spin.", "HSE06's band edges were sought on its k-mesh, at points where the ground state's bands lie at or near their edges, and where its own levels pointed to a narrower gap. So a place that symmetry doesn't fix is usually taken from those bands, and is only rough.", "Coordinates of k are in the reciprocal axes of the conventional cell.", "The remaining notes are on the crystal's structure and ground state.", "r²SCAN+rVV10 can choose the wrong magnetic order, or give one to a crystal that really has none."], "caution": "The crystal's structure or ground state is in some doubt; see the notes after the results.", "structure": {"cell": {"a": 5.924, "b": 8.17, "c": 10.796, "alpha": 78.43, "beta": 79.16, "gamma": 73.63}, "sites": [["N", "2i", 0.0784, 0.0991, 0.1359], ["N", "2i", 0.2399, 0.772, 0.0343], ["H", "2i", -0.0032, 0.0422, 0.2188], ["H", "2i", 0.0374, 0.6541, 0.8018], ["H", "2i", 0.0392, 0.8693, 0.6013], ["H", "2i", 0.088, 0.344, 0.0361], ["H", "2i", 0.1676, 0.7049, 0.1151], ["H", "2i", 0.2563, 0.0681, 0.1403], ["H", "2i", 0.3503, 0.5443, 0.9458], ["H", "2i", 0.3937, 0.7922, 0.0501], ["H", "2i", 0.3862, 0.7385, 0.8458], ["H", "2i", 0.3807, 0.9555, 0.4595], ["H", "2i", 0.5036, 0.5123, 0.2748], ["Cu", "1a", 0, 0, 0], ["C", "2i", 0.0263, 0.713, 0.8854], ["C", "2i", 0.0748, 0.6477, 0.5155], ["C", "2i", 0.1424, 0.3908, 0.4056], ["C", "2i", 0.1423, 0.7921, 0.5298], ["C", "2i", 0.2071, 0.546, 0.4233], ["C", "2i", 0.2697, 0.683, 0.9238], ["C", "2i", 0.3324, 0.8407, 0.4503], ["C", "2i", 0.4006, 0.5929, 0.3446], ["C", "2i", 0.4591, 0.7412, 0.3567], ["O", "2i", 0.13, 0.3542, 0.7777], ["O", "2i", 0.2176, 0.0911, 0.6817], ["O", "2i", 0.266, 0.2963, 0.3304], ["O", "2i", 0.4043, 0.0928, 0.8645], ["S", "2i", 0.3026, 0.1942, 0.7494]], "relaxed_in": "r²SCAN+rVV10", "starting_structure": "a measured one from the Crystallography Open Database"}, "values": {"band_gap_eV": 2.5, "gap_type": "indirect", "valence_top_at": "zone-boundary point k = (0, 0, 0.5)", "conduction_bottom_at": "zone-boundary point k = (0.5, 0, 0.5)", "least_direct_gap_eV": 2.64, "least_direct_gap_at": "near k = (0.46, 0.07, 0.5)", "sizes_of_the_largest_moments_within_atomic_spheres_μB": {"Cu": 0.68}}, "ground_state": {"method": "r²SCAN+rVV10", "program": "dft", "energy_above_hull_meV_per_atom": 191, "band_gap_eV": 1.01, "magnetic_order": "ferromagnetic", "kind_of_order_is_decided_in_this_method": false}, "notes_on_the_results": {"notes": ["Both edges belong to the majority spin.", "The remaining notes are on the crystal's structure and ground state.", "Its volume ends 6% smaller than in the measured structure from which it began. The calculation leaves out thermal and zero-point expansion.", "The magnetic order is undecided, since the lowest states are too close to rank with confidence.", "The gap depends on the order: in r²SCAN+rVV10 and on the same k-points, another state, with opposed spins and no net moment, has a gap that is 0.06 eV wider."]}, "run_times": {"this_property": ["HSE06 single point with band energies (55 atoms, 18 k-points, bands at 7 k-points, spin-polarised): 2.5 min on 16 vCPUs (Intel Xeon)."]}}